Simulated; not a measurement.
{"formula": "NaScCrCl6", "space_group": "C2/c", "property": "effective masses", "method": {"name": "r²SCAN+U+rVV10 without spin–orbit coupling or phonons, as the bare bands' conductivity masses, averaged over each edge's carriers at 300 K", "program": "The DFT code and BoltzTraP2 26.3.1"}, "notes": ["A carrier's mass is the harmonic mean over directions.", "The distance to the next band is the least at one k-point, among the states within 0.1 eV of the edge.", "A density-of-states mass is that of one band with both spins which would hold as many carriers.", "The moments are held in their order, which a real crystal may have lost at 300 K. Another order, even of nearly the same energy, can halve or double a heavy mass.", "Values are capped at 50 mₑ. A heavier mass is only rough, and the interpolation's noise can make it far too light.", "These masses can depend strongly on the U, and with the same U two codes differed by a quarter in one of our tests. Real carriers in such a crystal may hop as small polarons, which are left out.", "Coordinates of k are in the reciprocal axes of the conventional cell.", "The remaining notes are on the crystal's structure and ground state.", "In our tests on five chlorides and bromides, the gap in r²SCAN with a U was up to 1.5 eV too narrow.", "r²SCAN+U+rVV10 can choose the wrong magnetic order, or give one to a crystal that really has none.", "With a U, an order of the d orbitals can distort a crystal far more than it really does."], "caution": "Some of these results are doubtful; see the notes after them.", "values": {"electron_mass_mₑ": 40, "electron_masses_by_direction_mₑ": {"along b": 25, "at 9° from the normal to the bc plane": 41, "at 9° from c": "over 50"}, "electron_density_of_states_mass_mₑ": 15, "effective_density_of_conduction_states_at_300_K_per_cm3": 1.4e+21, "conduction_bottom_at": "near k = (0.3, 0.61, 0.25)", "distance_to_the_next_conduction_band_of_its_spin_eV": 0.0, "distance_to_the_conduction_bottom_of_the_other_spin_eV": 0.46, "hole_mass_mₑ": "over 50", "hole_masses_by_direction_mₑ": {"at 14° from a": 49, "along b": "over 50", "at 14° from the normal to the ab plane": "over 50"}, "hole_density_of_states_mass_mₑ": 15, "effective_density_of_valence_states_at_300_K_per_cm3": 1.5e+21, "valence_top_at": "Γ", "distance_to_the_next_valence_band_of_its_spin_eV": 0.0, "distance_to_the_valence_top_of_the_other_spin_eV": 2.29}, "structure": {"cell": {"a": 6.563, "b": 10.814, "c": 12.074, "beta": 92.14}, "sites": [["Na", "4a", 0, 0, 0], ["Sc", "4e", 0, 0.3294, 0.25], ["Cr", "4e", 0, 0.6683, 0.25], ["Cl", "8f", 0.1371, 0.4944, 0.8677], ["Cl", "8f", 0.1641, 0.1805, 0.3743], ["Cl", "8f", 0.1794, 0.1754, 0.8601]], "relaxed_in": "r²SCAN+U+rVV10 (U = 1 eV on Cr)", "starting_structure": "a calculated one from the Alexandria database"}, "ground_state": {"method": "r²SCAN+U+rVV10", "program": "dft", "energy_above_hull_meV_per_atom": 4, "magnetic_order": "ferromagnetic", "kind_of_order_is_decided_in_this_method": false}, "notes_on_the_results": {"notes": ["Electrons, whose edge lies at a point near k = (0.3, 0.61, 0.25): 24.7 mₑ along b, 41.1 at 9° from the normal to the bc plane and 93 at 9° from c, with a harmonic mean of 39.7. Their density-of-states mass, that of one band with both spins which would hold as many carriers as all their valleys do, is 14.6 mₑ. At the edge's own wavevector, the next band of its spin lies 0.04 eV higher. Among the states within 0.1 eV of the edge, that vertical distance falls to zero. The other spin's edge lies about 0.46 eV higher.", "Holes, whose edge lies at Γ: 49.0 mₑ at 14° from a, 63 along b and 180 at 14° from the normal to the ab plane, with a harmonic mean of 71. Their density-of-states mass, that of one band with both spins which would hold as many carriers as all their valleys do, is 15.0 mₑ. At the edge's own wavevector, the next band of its spin lies 0.02 eV lower. Among the states within 0.1 eV of the edge, that vertical distance falls to zero. The other spin's edge lies about 2.29 eV lower.", "HSE06 puts the conduction bottom at zone-boundary point k = (0.5, 0.5, 0), so the electrons' masses may differ from these.", "The gap of these bands, 1.50 eV, is well under HSE06's, 3.16, but HSE06 can overstate the gaps of such compounds, so either may be the nearer.", "The remaining notes are on the crystal's structure and ground state.", "The crystal's relaxation began in space group P-31c with 18 atoms in the primitive cell, and didn't keep that symmetry.", "The magnetic order is undecided, since the lowest states are too close to rank with confidence."], "on_the_method": {"known_error": "We have no test on magnets or on bands as narrow as its electrons' and holes', whose masses depend strongly on the functional and the U, and whose real carriers often hop as small polarons."}}, "run_times": {"this_property": ["r²SCAN+U+rVV10 single point with band energies, 5 runs (18 atoms, 108 k-points, spin-polarised): from 10 s (bands at 1 k-point) to 46 s (bands at 320 k-points) on 16 vCPUs, summing to 2.1 min.", "BoltzTraP2, band interpolation and Boltzmann transport (18 atoms, 6 bands, 112 irreducible k-points): 3 s on 4 vCPUs (AMD EPYC).", "Together these used 34 vCPU-minutes."]}}